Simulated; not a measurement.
{"formula": "SrNiIrSi2", "space_group": "I-4m2", "property": "plasma frequency and Fermi velocity", "method": {"name": "r²SCAN", "program": "The DFT code and BoltzTraP2 26.3.1", "known_error": "In our tests on 28 metals, its plasma frequencies missed the measured ones by 13% in the median and were mostly too high, most of all in the magnets Fe and FeSn, at 1.7 and 2.6 times the measured."}, "notes": ["BoltzTraP2 interpolated the bands from 765 irreducible k-points. The sums over the Fermi surface are at 300 K, without spin–orbit coupling. The plasma frequency is Drude's, unscreened. All electrons are taken to have one mean free path λ, which isn't calculated. Correlations that make electrons heavier are left out.", "These are the figures of the magnetic order that is given, and can change much with that order."], "caution": "The crystal's structure or ground state is in some doubt; see the notes after the results.", "values": {"plasma_frequency_eV": 4.3, "rms_fermi_velocity_1e5_m_per_s": 5.08, "resistivity_times_mean_free_path_1e-16_ohm_m2": 14.6, "lowest_plasma_frequency_eV": 4.09, "highest_plasma_frequency_eV": 4.4, "resistivity_times_mean_free_path_along_best_axis_1e-16_ohm_m2": 13.3, "resistivity_times_mean_free_path_along_worst_axis_1e-16_ohm_m2": 17.9}, "structure": {"cell": {"a": 4.053, "c": 10.56}, "sites": [["Sr", "2a", 0, 0, 0], ["Ni", "2c", 0, 0.5, 0.25], ["Ir", "2d", 0, 0.5, 0.75], ["Si", "4e", 0, 0, 0.3646]], "relaxed_in": "r²SCAN", "starting_structure": "a calculated one from the Alexandria database"}, "ground_state": {"method": "r²SCAN", "program": "dft", "energy_above_hull_meV_per_atom": 42, "magnetic_order": "antiferromagnetic", "kind_of_order_is_decided_in_this_method": false}, "notes_on_the_results": {"notes": ["The plasma frequency is 4.40 eV in the ab plane and 4.09 along c, with a root mean square of 4.30. On their own k-mesh, these sums have 0.47 states per eV and atom at the Fermi level.", "The resistivity times λ is 13.3 × 10⁻¹⁶ Ω m² in the ab plane and 17.9 along c, with a harmonic mean of 14.6.", "The remaining notes are on the crystal's structure and ground state.", "The magnetic order is undecided, since the lowest states are too close to rank with confidence. DFT often gives a metal weak moments that the real one lacks, so this one's may not be real."]}, "run_times": {"this_property": ["r²SCAN single point with band energies, 8 runs (10 atoms, 486 k-points, spin-polarised): from 18 s (bands at 50 k-points) to 59 s (bands at 320 k-points) on 16 vCPUs, summing to 5.1 min.", "BoltzTraP2, band interpolation and Boltzmann transport, 4 runs (10 atoms, 14 bands): from 7 s (50 irreducible k-points) to 12 s (765 irreducible k-points) on 4 vCPUs, summing to 36 s.", "Together these used 84 vCPU-minutes."]}}